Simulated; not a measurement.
{"formula": "SrTiV2O8", "space_group": "C2/m", "property": "Seebeck coefficient against doping and temperature", "of": {"carriers": "holes"}, "method": {"name": "Boltzmann equation at a constant relaxation time, on r²SCAN's bands with spin–orbit coupling", "program": "The DFT code and BoltzTraP2 26.3.1", "known_error": "In our only tests with gaps over 1 eV in r²SCAN, on three oxides and TiCoSb, whose gaps reach 2.2 eV, it fell short of all 14 measured coefficients, typically by a third."}, "notes": ["BoltzTraP2 interpolated the bands from 175 k-points that symmetry leaves distinct, and misses further points near the edges by about 1 meV.", "Each mass is that of one parabolic band with as many holes and the same conductivity or Seebeck coefficient.", "The values without an axis are for grains of all orientations side by side. In so low a symmetry the axes are the conductivity's principal ones, which are found anew at each doping and temperature.", "While one sign of carrier conducts, the coefficient depends on how the relaxation time changes with energy, and not on its length. The second set of values has scattering in proportion to the density of states, which in doped crystals missed measurements by more, nearly always falling short, and sometimes had the wrong sign.", "Doping only moves the Fermi level in the static crystal's bands, which is crude at 10²¹ per cm³. Phonon drag and polarons are left out, and whether the crystal can be so doped or so heated isn't calculated.", "The remaining notes are on the crystal's structure and ground state.", "In our tests on thirteen oxides of pentavalent V, the gap in r²SCAN was from 13% narrower than the measured one to 30% wider, and more often wider."], "caution": "Some of these results are doubtful; see the notes after them.", "values": {"net_doping_per_cm3": [1e+18, 1e+19, 1e+20, 1e+21], "seebeck_coefficient_microvolt_per_K": {"300 K": [636, 438, 244, 83], "600 K": [723, 525, 328, 146], "900 K": [774, 575, 378, 187]}, "seebeck_coefficient_with_scattering_by_density_of_states_microvolt_per_K": {"300 K": [589, 392, 199, 45], "600 K": [669, 471, 274, 92], "900 K": [717, 519, 321, 130]}, "seebeck_coefficient_by_axis_microvolt_per_K": {"best conducting": {"300 K": [640, 442, 248, 89], "600 K": [727, 529, 332, 148], "900 K": [774, 576, 378, 186]}, "second": {"300 K": [622, 424, 229, 70], "600 K": [711, 513, 317, 144], "900 K": [771, 573, 376, 190]}, "third": {"300 K": [661, 462, 265, 78], "600 K": [729, 530, 332, 140], "900 K": [776, 578, 380, 191]}}, "conductivity_over_relaxation_time_1e18_per_ohm_m_s": {"300 K": [0.012, 0.12, 1.2, 9.9], "600 K": [0.0098, 0.098, 0.97, 8.5], "900 K": [0.0078, 0.078, 0.77, 6.9]}, "conductivity_over_relaxation_time_by_axis_1e18_per_ohm_m_s": {"best conducting": {"300 K": [0.022, 0.22, 2.2, 20], "600 K": [0.019, 0.19, 1.9, 17], "900 K": [0.015, 0.15, 1.5, 14]}, "second": {"300 K": [0.01, 0.1, 1.0, 7.1], "600 K": [0.0076, 0.076, 0.74, 6.2], "900 K": [0.0059, 0.059, 0.58, 5.1]}, "third": {"300 K": [0.003, 0.03, 0.31, 3.0], "600 K": [0.0029, 0.029, 0.28, 2.5], "900 K": [0.0023, 0.023, 0.23, 2.0]}}, "fermi_level_below_the_valence_band_top_eV": {"300 K": [-0.13, -0.07, -0.01, 0.1], "600 K": [-0.32, -0.2, -0.08, 0.07], "900 K": [-0.53, -0.35, -0.17, 0.03]}, "conductivity_mass_in_electron_masses": {"300 K": [2.4, 2.4, 2.4, 2.8], "600 K": [2.9, 2.9, 2.9, 3.3], "900 K": [3.6, 3.6, 3.6, 4.1]}, "seebeck_mass_in_electron_masses": {"300 K": [3.0, 3.0, 3.0, 2.9], "600 K": [3.0, 3.0, 3.0, 2.9], "900 K": [2.9, 2.9, 2.9, 2.9]}, "highest_power_factor_over_relaxation_time_1e10_W_per_m_K2_s": {"300 K": 8.5, "600 K": 18, "900 K": 24}, "doping_at_that_power_factor_per_cm3": {"300 K": 3e+20, "600 K": 8e+20, "900 K": 1e+21}, "seebeck_coefficient_at_that_power_factor_microvolt_per_K": {"300 K": 152, "600 K": 163, "900 K": 187}, "gap_of_these_bands_eV": 2.72}, "structure": {"cell": {"a": 8.569, "b": 5.608, "c": 7.175, "beta": 91.98}, "sites": [["Sr", "2a", 0, 0, 0], ["Ti", "2c", 0, 0, 0.5], ["V", "4i", 0.367, 0, 0.7182], ["O", "4i", 0.2213, 0, 0.5523], ["O", "4i", 0.2962, 0, 0.9287], ["O", "8j", 0.022, 0.2403, 0.3037]], "relaxed_in": "r²SCAN", "starting_structure": "a calculated one, made by putting other elements into a structure from the Materials Project or the Crystallography Open Database and relaxing it with the learned potential PET-OMat"}, "ground_state": {"method": "r²SCAN", "program": "dft", "energy_above_hull_meV_per_atom": 5, "magnetic_order": "none"}, "notes_on_the_results": {"notes": ["The bands have a gap of 2.72 eV, against a gap of 2.72 eV without spin–orbit coupling.", "Within 0.3 eV of their top, the valence bands have maxima at the zone-boundary point k = (0, 0, 0.5) (one valley) and at Γ (one valley, 0.20 eV lower). Here k is in the reciprocal axes of the conventional cell. Valleys with a barrier of under 15 meV between them count as one.", "The highest power factor is sought among the dopings of 10¹⁷ to 10²¹ per cm³ that give the coefficient the carriers' own sign, and leave the Fermi level within 0.5 eV of the gap. At 900 K it is still rising at one of those limits.", "The remaining notes are on the crystal's structure and ground state.", "The crystal lies 5 meV per atom above another structure of this formula, one built by analogy with a form of SrTiP₂O₈, in space group C2/c."]}, "run_times": {"this_property": ["r²SCAN+SOC single point with band energies, 3 runs (12 atoms, 64 k-points): from 8 s (bands at 13 k-points) to 28 s (bands at 122 k-points) on 16 vCPUs (AMD EPYC), summing to 53 s.", "BoltzTraP2, band interpolation and Boltzmann transport (12 atoms, 12 bands, 175 irreducible k-points): 7 s on 4 vCPUs (AMD EPYC).", "BoltzTraP2, band interpolation and search for valleys (12 atoms, 12 bands, 175 irreducible k-points): 2 s on 4 vCPUs (AMD EPYC).", "Together these used 15 vCPU-minutes."]}}